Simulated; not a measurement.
{"film": "ScSi", "face": "ScSi(010)", "precursor": "ScCp2Cl", "co_reactants": ["SiH3CH3"], "abbreviations": {"CpH": "cyclopentadiene, C5H6", "Cp": "cyclopentadienyl, C5H5"}, "about": "A calculated cycle of thermal atomic layer deposition (ALD), in growth on one face of the film itself, so it says nothing of nucleation on another material. Its values are calculated, and use a measurement only where they say so. The precursor and the process may never have been tried, and volatility wasn't calculated. * marks an adsorbed species, (g) a gas and (s) a solid. Formulas show which atoms are joined, and no multiple bonds.", "caveat": "In rev-vdW-DF2's tests of this slab with Cl, CO and an adatom, a finer k-mesh than the energies' moved an energy of adsorption by up to 0.01 eV (0.6%), a wider cell (where the site was the same) by 0.007 eV (0.3%), and more held layers by 0.02 eV (1.1%), where the percentages are of those energies' mean size. Its low work function can bring the program's warning of density in the vacuum, but 7.5 Å more vacuum moved the energies of HN(CH₃)₂, CH₃ and Br by at most 0.001 eV (0.1% of their binding).", "series": ["Thermal ALD on ScSi(010) with SiH3CH3, in which the metal's precursor changes", "Thermal ALD on ScSi(010) from ScCp2Cl, in which the co-reactant changes", "Thermal ALD from ScCp2Cl and SiH3CH3, in which the film or its face changes"], "conditions": "ScCp2Cl at 10 Pa for 2 s, then SiH3CH3 at 100 Pa for 10 s, each followed by 5 s in vacuum. Single ScCp2Cl units are in equilibrium with larger molecules, which are taken to land as such units with no barrier.", "method": {"slab": "The slab was cut from the crystal at rev-vdW-DF2's lattice (a = 3.975, b = 9.870, c = 3.658 Å), and is 7.6 Å thick, with its lowest 50% of atoms held and Sc and Si outermost. In rev-vdW-DF2 it had the lowest surface energy of 26 endings of 9 low-index faces that aren't polar, each in its smallest cell, at chemical potentials midway between those of the film's equilibria with its two neighbouring solids.", "dft": "Plane-wave PAW DFT in our DFT code. Each adsorbed fragment and each step was calculated alone on a slab about 11 to 14 Å wide. Learned potentials proposed poses and paths, and rev-vdW-DF2 gave the structures and the adsorbates' harmonic vibrations. r²SCAN+rVV10, optB88-vdW and RPBE are single points on those. optB88-vdW is close kin to rev-vdW-DF2, so their agreement shows little. RPBE has no dispersion, and can leave a molecule unbound on those structures, which acts as a false barrier to its landing, so its kinetics means little for bulky precursors.", "network": "The steps were listed by rule: the loss of each ligand, the scissions of small fragments, chosen transfers of H and of ligands, and the ways to volatile products. A step outside that list may be faster. A metal complex or silane that any of our cycles doses is taken only in the pose in which it lands, even where a step makes it on the face. Some have a form that is lower by 0.2 to about 2 eV, so such a step can be far too slow. A larger ligand breaks down only by the one or two routes that a rough search with the learned potential PET-MAD found easiest, and takes H in one order. That choice matters: for one Ru precursor, adding other cycles' carbon fragments cut the growth 7 to 600 times, and the precursor's own deposition thousands of times.", "rates": "Harmonic transition-state theory, on the adsorbates' own modes less a saddle's lowest, with those under 50 cm⁻¹ raised to that, and ideal gases with their full entropy. There's no tunnelling, and equivalent paths count once. Diffusion and a molecule's landing in its adsorbed state are assumed to have no barrier. An atom joins or leaves a solid, with no barrier, as a bare adatom. On a flat face a lone one usually lies well above the solid, so the last ligand may leave more easily at a real step or island. A metal atom can also do so with one of the face's O, as at a kink, and in a further run with one halogen. Either can give etching, which may or may not be real. Where DFT's layers of a compound film's own elements, or of Al or Zn, gather into islands, atoms also pass straight between those and the solids, which can speed etching as well as growth, though a step's values are a lone adatom's. Other atoms first have to leave theirs.", "simulation": "Our own mean-field rate equations, with 15 sites a nm² and nothing fitted to measurements, ran from the clean face for up to 100 cycles. Residues can go on building up for thousands, so even a growth that isn't marked as still changing may later fall, or stop. By-products never return, one with a metal, Si or B but no C or H leaves no faster than its vapour pressure in that functional allows (where it isn't also a reactant, and the calculated solids and 100 Pa of O2 can make it up; RPBE's is often many powers of ten above the others', and can give false etching), and the face keeps its structure. In a cycle, residues stay on top and block the face, and a solid that their chemical potentials favour is only noted. The precursor was also run by itself, on the steps that all its cycles on this face share, and once more with its metal's carbides, nitrides, oxides and phosphides free to grow and one atomic layer of the film within reach. Any carbon of its own can also become graphite, with no barrier, in a third such run, and in no other. In those three its own O, and its N except on a nitride, are crowded as its other fragments are. No other solid has a surface of its own, so the model can miss the growth of an oxide that ends a real window. The cycles ended sooner only where they repeated exactly, or were very slow to integrate. Any others are marked as still changing if their deposit varied by over 5% plus 0.005 atoms a nm² in the last 30, unless they swing. A swing's mean can depend on the time steps. The metal and each calculated compound of the film's two elements can grow, with no barrier to nucleation or to mixing, though a bare metal atom reaches a compound only through its pure solid, and one atomic layer of the earlier film can react in each cycle, or in the whole of a reactant's run by itself. Many windows rest on that depth. Si or B that nothing takes up stays adsorbed, so its dose limits itself by assumption. Bare foreign adatoms that are under 1e-20 a site name no solid, unless the face also holds islands of them, or bare carbon chains.", "crowding": "A fragment's binding weakens as in DFT's layers of it, or of one with the same two or more atoms other than H, and steeply beyond the densest, which a small cell can make too sharp for a large ligand. Any other, and NH3, is raised by the layer's spreading pressure times its van der Waals footprint, and if it's volatile by at most its binding. Any attraction in DFT's layers is left out, unless single atoms gather into islands. A gas with a calculated vapour pressure counts as volatile above 1e-4 Pa, a sharp switch that can itself start or stop the growth. Only this cycle's own layers lend their curves, so another cycle on this face may crowd the same fragment differently. A molecule that may lie on top of the layer takes almost no room, so one that evaporates slowly can pile up past a layer. A metal complex's saddle is raised as its reactants are, and any other by the mean of its two sides. There are no hydrogen bonds between unlike species, so NH3 and H2O are hindered too much. In 5678 of our rev-vdW-DF2 calculations of a fragment or a saddle in a layer of another, made after this rule was chosen, the mean rise was 0.52 eV, and 0.80 eV by this rule, whose mean error was 0.50 eV (77% of the rises' mean size). 40% of those layers were of O, CO, Cl or F, and 75% on pure metals. A full layer can jam, since a step's products need their whole size in it, which can give a false lack of growth. Growth can be very sensitive to those sizes: making one residue 7% smaller cut one cycle's a hundredfold, and giving fragments that differ only in H their own sizes, in place of one, moved some onsets by over 200 K, in several functionals alike. The model also assumes that H crowds only H, that bare metal atoms crowd only each other, that a co-reactant's own O, N, halogen, Si, B, Al or Zn species crowd only each other (but for O beside a halide or oxide precursor), and that all the rest crowd each other. In DFT's layers those groups do crowd each other. The assumption stands in for a real layer's defects and for reactions on top of it, so the groups' amounts can add up to more than a real face holds. One further run has a single group. Where a layer was calculated in two cells, and its lone fragment binds more strongly in the wider one than in the narrower, that gain is left out, as is any smaller repulsion."}, "checks_against_measurements": ["This model missed our pass mark against published processes (70% of each outcome right, and temperatures within 50 K, better than guessing their median and 75% in order). So did an earlier version, whose cases guided its changes. It ran at its own doses, on flat faces, and is fitted to no case, but wasn't built blind to any. Growth counted, self-limited or not, at any temperature that the paper tried, unless one foreign solid stayed favoured. The figures are rev-vdW-DF2's. Its new cases are too few for a pass. Of 6 processes that grew the metal, it grew it in 3, but all of those are just old cases with one more dose. In 6 that grew an oxide or a nitride, it grew no metal, but nothing else either. For 7 precursors, its temperatures of decomposition were a mean 219 K from the published ones (42% of the absolute temperature; +162 K with its sign), or 120 K (23%; +40 K) if their carbon can become graphite, against 85 K for guessing their median. Many of the published ones are only upper bounds, and one is disputed. On the old cases, which are no test of the changes, it grew the metal in 19 of the 24 that did (RPBE in 4, and rev-vdW-DF2 in 2 if every adsorbate crowds every other), and wrongly in 3 of the 11 that didn't. It was off by 78 K (16%; +58 K) in 18 lowest reported temperatures of growth, against 47 K for guessing, and by 267 K (50%; +255 K) in 8 of decomposition, or 126 K (24%; +37 K) with graphite, against 86 K. Temperatures outside 50 to 650 °C count as those ends, and without graphite 9 of the 15 precursors didn't decompose below 650 °C. Most of the processes that grew the metal burn the ligands of Ru, Rh or Ir, and none confirms the model's growth from a chloride, or of a silicide or an aluminide.", "The model also missed our pass mark on published processes for Co, Cu, Ni, Pt, W and four nitrides, with no silicide or aluminide among them. They were listed beforehand, but the model was then changed after runs on closely related cycles, and a few weren't calculated. In rev-vdW-DF2 it grew the metal in 13 of 15 that did (7 if every adsorbate crowds every other, and 4 in RPBE), though two of those were only a Cu precursor's own decomposition. The count stayed at 13 until more of nitrogen's steps were added, which made it 14, but that came after these results had been seen, so the gain is no test. It grew the metal in just 2 of 12 more that had been set aside as poorer tests. It grew a conducting nitride in 2 of 10 that did, and only from 450 °C. Of 28 that gave an oxide, another nitride or nothing, it wrongly grew the conductor in 11 (4 with that crowding), and nothing in 14. With O₂ or O₃ as the only co-reactant, all 12 processes of Co, Cu, Ni and W really gave oxides, but it gave the metal in 7. It was off by a mean 122 K (23% of the absolute temperature; +89 K with its sign) in 11 lowest reported temperatures of growth, most of all on the nitrides, against 79 K for guessing their median. In 11 temperatures of decomposition, many only bounds and none on Cu or Ni, it was off by 264 K (51%; +264 K), or 135 K (26%; +84 K) with graphite, against 66 K. Those figures count as 650 °C the 2 that didn't grow below that, and the 7 that didn't decompose (1 with graphite).", "Against the tabulated enthalpies of 26 whole reactions of 12 precursors (halides, carbonyls and RuO₄), for each molecule of precursor, the mean absolute error was 1.57 eV (47% of the mean size) in rev-vdW-DF2, 1.59 (47%) in r²SCAN+rVV10, 1.94 (57%) in optB88-vdW and 1.76 (52%) in RPBE. Every one was too far uphill in every method, so the methods' spread doesn't show this error. VASP repeated three of them in all but RPBE, and was a further 0.05 to 0.36 eV uphill (2% to 13% of the error). In rev-vdW-DF2, 93 differences between them of over 0.3 eV (5.1 on average) were 15% off, and 95% had the right sign. So rev-vdW-DF2 missed our pass mark (0.5 eV and 15%). For 3 that burn two precursors' ligands, the mean absolute error was 5.53 eV (8.9% of the mean size) in rev-vdW-DF2, 4.46 (7.1%) in r²SCAN+rVV10, 5.67 (9.1%) in optB88-vdW and 4.88 (7.8%) in RPBE. So rev-vdW-DF2 missed our pass mark (the same).", "Against 15 barriers of small molecules on Ru, Rh, Ir and NiAl, derived from measurements (three are those of functionals that match molecular beams, one of them RPBE), the mean absolute error was 0.41 eV (46% of the mean size) in rev-vdW-DF2, 0.50 (55%) in r²SCAN+rVV10, 0.35 (39%) in optB88-vdW and 0.16 (18%) in RPBE. On average rev-vdW-DF2 put the 7 from the gas 0.56 eV (77%) too low, the 5 splittings on the surface 0.29 eV (31%) too low and the 3 recombinations 0.28 eV (22%) too high. In rev-vdW-DF2, 29 differences between them of over 0.2 eV (0.87 on average) were 58% off, and 86% had the right sign. So rev-vdW-DF2 missed our pass mark (0.2 eV and 25%, with differences under 50% off and 85% right in sign). RPBE met it. Trends between faces are barely tested. No measured case had a halogen, a precursor or a large ligand, or was on Mo or a silicide.", "Against 9 binding energies of H, O and small molecules on Ru, Rh and Ir, derived from measurements, the mean absolute error was 0.33 eV (29% of the mean size) in rev-vdW-DF2, 0.49 (43%) in r²SCAN+rVV10, 0.33 (29%) in optB88-vdW and 0.29 (25%) in RPBE. In rev-vdW-DF2, all of them were too strong. RPBE's error is mostly that of NH₃ and two alkanes, which it binds too weakly or not at all. In rev-vdW-DF2, 7 differences between them of over 0.2 eV (0.61 on average) were 25% off, and 100% had the right sign. So rev-vdW-DF2 missed our pass mark (0.2 eV and 25%, with differences under 50% off and 85% right in sign). Trends between faces are barely tested. No measured case had a halogen, a precursor or a large ligand, or was on Mo or a compound."], "this_network": {"fragments": 77, "steps": {"with a saddle": 88, "with no saddle on their lowest proposed path": 9, "with an estimated top": 7, "dropped, since a fragment of theirs falls apart by itself": 6, "left out for want of a value": 4}, "layers": 13, "left_out": ["ScCp2Cl* + H* → ScCp2* + HCl*", "SiCl3CH3* → CH3* + SiCl3*", "SiCl* + H* → HCl* + Si*", "SiHCl* → SiCl* + H*"]}, "how_steps_are_given": "Each functional's list is the reaction energy and the barrier (electronic, in eV), and log10 of the rate constant per second at 200, 300 and 400 °C. All are for the bare face, and count from reactants that lie apart, so crowding changes them. A rate is the constant times each reactant's coverage, and a landing's is for one site at its dose's pressure. The bonds and the prefactor are rev-vdW-DF2's, and the prefactor goes with the electronic barrier at 300 °C. The lists of fastest steps rank only scissions, chosen transfers and desorption, and not additions or most other reverse steps, which may be faster.", "cycle": {"simulation": "rev-vdW-DF2's at 400 °C", "outcome": "no growth of ScSi, with solid SiC favoured", "route": "A closed route for one unit of film, which doesn't run at any useful rate. It's pieced together from the commonest steps in any of that simulation's cycles, with a preference for taking up a co-reactant and for ordinary by-products. It builds more of a large ligand than it takes up, by running that ligand's breakdown backwards. That is unlikely to be real, as the listed steps can make few other large molecules.", "net": {"reaction": "ScCp2Cl(g) + SiH3CH3(g) → ScSi(s) + 29/14 CpH(g) + 9/14 CH4(g) + HCl(g)", "electronic energy, and free energy at 200, 300 and 400 °C with each gas at 1 bar, in eV": {"rev-vdW-DF2": [2.6, 1.57, 1.35, 1.14], "r²SCAN+rVV10": [2.94, 1.92, 1.7, 1.49], "optB88-vdW": [2.83, 1.81, 1.59, 1.38], "RPBE": [2.38, 1.35, 1.13, 0.92]}, "agreement": "The functionals agree on the sign at 300 °C, where they differ by up to 0.57 eV, or 40% of its mean size.", "by_other_methods": {"about": "Enthalpy at 298 K, partly from measurement. The gases and the solid's free atoms are in each method, in Gaussians, with rev-vdW-DF2's vibrations. The atoms condense by their elements' measured enthalpies of sublimation (CRC Handbook, 2000), and a compound forms from its elements in rev-vdW-DF2. It has no spin–orbit coupling, whose lowering of a heavy atom would put deposition further downhill. No rate or simulation uses it. Against the tabulated enthalpies of 12 reductions of gaseous halides and oxides by H₂, the mean absolute error was 0.46 eV (20% of the mean size) in ωB97M-V, 0.55 (23%) in ωB97M(2) and 0.35 (15%) in CCSD(T). So ωB97M-V missed our pass mark (0.5 eV and 15%). On the 26 reactions by which the slabs' methods were checked, the mean absolute error was 0.72 eV (21% of the mean size) in ωB97M-V, 0.85 (25%) in ωB97M(2) and 0.32 (9.4%) in CCSD(T). On the 3 that burn ligands, the mean absolute error was 1.68 eV (2.7% of the mean size) in ωB97M-V, 1.68 (2.7%) in ωB97M(2) and 0.32 (2.1%) in CCSD(T) (on the 1 that gave a value). No scored case had Rh or Ir.", "enthalpy_at_25_°C_eV": {"CCSD(T)": 2.83, "ωB97M-V": 2.68, "ωB97M(2)": 2.78}}}, "doses": [{"dose": "ScCp2Cl", "sum": "ScCp2Cl(g) → Sc(cyclo[CCHCHCHCH])(Cp)* + HCl(g)", "steps": [{"step": "ScCp2Cl(g) → ScCp2Cl*", "rev-vdW-DF2": [-2.46, 0.0, 2.9, 3.7, 3.7], "r²SCAN+rVV10": [-2.55, 0.0, 2.2, 3.5, 3.7], "optB88-vdW": [-2.58, 0.0, 2.3, 3.5, 3.7], "RPBE": [-0.65, 0.0, 3.7, 3.7, 3.2]}, {"step": "ScCp2Cl* → ScCp2* + Cl*", "rev-vdW-DF2": [-0.1, 0.27, 9.8, 10.3, 10.6], "r²SCAN+rVV10": [-0.07, 0.3, 9.6, 10.1, 10.5], "optB88-vdW": [-0.07, 0.26, 9.9, 10.4, 10.7], "RPBE": [-0.18, 0.2, 10.6, 11.0, 11.2], "bonds_at_the_saddle": "Sc–Cl 3.53 Å", "log10_prefactor": 12.7}, {"step": "ScCp2* → Sc(cyclo[CCHCHCHCH])(Cp)* + H*", "rev-vdW-DF2": [-0.3, 0.71, 7.0, 8.1, 8.8], "r²SCAN+rVV10": [-0.34, 0.74, 6.8, 7.9, 8.7], "optB88-vdW": [-0.33, 0.73, 6.8, 7.9, 8.7], "RPBE": [-0.19, 0.77, 6.4, 7.6, 8.5], "bonds_at_the_saddle": "C–H 1.66 Å", "log10_prefactor": 14.4}, {"step": "Cl* + H* → HCl(g)", "note": "No minimum was found for HCl*, whose pieces stand for it.", "rev-vdW-DF2": [2.94, 2.94, -15.9, -10.5, -6.7], "r²SCAN+rVV10": [3.12, 3.12, -17.9, -12.1, -8.1], "optB88-vdW": [3.08, 3.08, -17.5, -11.8, -7.8], "RPBE": [2.57, 2.57, -12.0, -7.2, -3.9], "log10_prefactor": 15.3}]}, {"dose": "SiH3CH3", "sum": "Sc(cyclo[CCHCHCHCH])(Cp)* + SiH3CH3(g) → ScSi(s) + 29/14 CpH(g) + 9/14 CH4(g)", "steps": [{"step": "SiH3CH3(g) → SiH3CH3*", "rev-vdW-DF2": [-1.1, 0.0, 5.1, 5.0, 5.0], "r²SCAN+rVV10": [-1.18, 0.0, 5.1, 5.0, 5.0], "optB88-vdW": [-1.13, 0.0, 5.1, 5.0, 5.0], "RPBE": [-0.48, 0.0, 5.1, 5.0, 5.0]}, {"step": "SiH3CH3* → SiH2CH3* + H*", "rev-vdW-DF2": [-0.19, 0.18, 11.5, 11.8, 11.9], "r²SCAN+rVV10": [-0.18, 0.23, 11.0, 11.3, 11.6], "optB88-vdW": [-0.23, 0.2, 11.4, 11.6, 11.8], "RPBE": [-0.3, 0.23, 11.1, 11.4, 11.6], "bonds_at_the_saddle": "Si–H 2.10 Å", "log10_prefactor": 13.4}, {"step": "SiH2CH3* → SiHCH3* + H*", "rev-vdW-DF2": [-0.1, 0.29, 10.2, 10.7, 10.9], "r²SCAN+rVV10": [-0.11, 0.33, 9.8, 10.3, 10.6], "optB88-vdW": [-0.06, 0.37, 9.4, 10.0, 10.3], "RPBE": [0.11, 0.43, 8.8, 9.4, 9.9], "bonds_at_the_saddle": "Si–H 2.17 Å", "log10_prefactor": 13.2}, {"step": "SiHCH3* → SiCH3* + H*", "rev-vdW-DF2": [-0.17, 0.44, 8.7, 9.4, 9.9], "r²SCAN+rVV10": [-0.21, 0.49, 8.2, 9.0, 9.6], "optB88-vdW": [-0.18, 0.47, 8.4, 9.2, 9.7], "RPBE": [-0.14, 0.54, 7.6, 8.5, 9.2], "bonds_at_the_saddle": "Si–H 2.40 Å", "log10_prefactor": 13.3}, {"step": "SiCH3* → CH3* + Si*", "rev-vdW-DF2": [-0.33, 0.58, 8.2, 9.3, 10.0], "r²SCAN+rVV10": [-0.42, 0.6, 8.0, 9.1, 9.8], "optB88-vdW": [-0.38, 0.53, 8.7, 9.6, 10.3], "RPBE": [-0.45, 0.48, 9.3, 10.1, 10.7], "bonds_at_the_saddle": "C–Si 2.83 Å", "log10_prefactor": 14.3}, {"step": "CH3* → CH2* + H*", "times": "5/14", "rev-vdW-DF2": [0.62, 1.61, -2.8, -0.1, 1.8], "r²SCAN+rVV10": [0.65, 1.73, -4.1, -1.2, 0.9], "optB88-vdW": [0.62, 1.63, -3.1, -0.4, 1.6], "RPBE": [0.77, 1.7, -3.9, -1.0, 1.0], "bonds_at_the_saddle": "C–H 1.81 Å", "log10_prefactor": 14.0}, {"step": "CH2* → CH* + H*", "times": "5/14", "rev-vdW-DF2": [-0.17, 0.93, 4.3, 5.8, 6.9], "r²SCAN+rVV10": [-0.21, 1.01, 3.5, 5.1, 6.3], "optB88-vdW": [-0.22, 0.93, 4.3, 5.8, 6.9], "RPBE": [-0.18, 1.0, 3.5, 5.2, 6.3], "bonds_at_the_saddle": "C–H 1.65 Å", "log10_prefactor": 14.0}, {"step": "CH* → C* + H*", "times": "2/7", "rev-vdW-DF2": [0.51, 1.23, 0.9, 3.0, 4.5], "r²SCAN+rVV10": [0.59, 1.33, -0.1, 2.2, 3.8], "optB88-vdW": [0.5, 1.21, 1.2, 3.2, 4.7], "RPBE": [0.7, 1.29, 0.3, 2.5, 4.1], "bonds_at_the_saddle": "C–H 1.84 Å", "log10_prefactor": 13.8}, {"step": "Sc(cyclo[CCHCHCHCH])(Cp)* + H* → ScCp2*", "rev-vdW-DF2": [0.3, 1.02, 2.6, 4.5, 5.8], "r²SCAN+rVV10": [0.34, 1.07, 2.0, 4.0, 5.4], "optB88-vdW": [0.33, 1.06, 2.1, 4.1, 5.5], "RPBE": [0.19, 0.96, 3.2, 5.0, 6.2], "bonds_at_the_saddle": "C–H 1.66 Å", "log10_prefactor": 13.4}, {"step": "CH3* + H* → CH4*", "times": "9/14", "rev-vdW-DF2": [-0.01, 1.19, 1.1, 3.4, 4.9], "r²SCAN+rVV10": [0.01, 1.29, 0.1, 2.5, 4.2], "optB88-vdW": [0.05, 1.26, 0.4, 2.7, 4.4], "RPBE": [-0.13, 1.19, 1.1, 3.3, 4.9], "bonds_at_the_saddle": "C–H 1.70 Å", "log10_prefactor": 13.8}, {"step": "CH4* → CH4(g)", "times": "9/14", "rev-vdW-DF2": [0.26, 0.26, 11.2, 11.5, 11.6], "r²SCAN+rVV10": [0.29, 0.29, 10.8, 11.1, 11.4], "optB88-vdW": [0.29, 0.29, 10.8, 11.2, 11.4], "RPBE": [-0.05, 0.0, 13.0, 13.1, 13.1], "log10_prefactor": 13.7}, {"step": "2 C* → C2*", "times": "1/7", "rev-vdW-DF2": [-1.3, 1.26, 0.1, 2.4, 4.0], "r²SCAN+rVV10": [-1.4, 1.26, 0.1, 2.4, 4.0], "optB88-vdW": [-1.31, 1.19, 0.8, 3.0, 4.5], "RPBE": [-1.6, 0.94, 3.4, 5.1, 6.3], "bonds_at_the_saddle": "C–C 2.31 Å", "log10_prefactor": 13.4}, {"step": "C2* + CH* → CHCC*", "times": "1/14", "rev-vdW-DF2": [-0.28, 1.09, 1.1, 3.1, 4.6], "r²SCAN+rVV10": [-0.22, 1.19, 0.0, 2.2, 3.8], "optB88-vdW": [-0.27, 1.14, 0.6, 2.7, 4.2], "RPBE": [-0.32, 1.17, 0.3, 2.4, 4.0], "bonds_at_the_saddle": "C–C 2.10 Å", "log10_prefactor": 12.7}, {"step": "CHCC* + H* → CHCHC*", "times": "1/14", "rev-vdW-DF2": [-0.42, 1.19, 0.1, 2.3, 3.8], "r²SCAN+rVV10": [-0.43, 1.29, -1.0, 1.4, 3.1], "optB88-vdW": [-0.4, 1.25, -0.5, 1.8, 3.4], "RPBE": [-0.47, 1.26, -0.6, 1.7, 3.3], "bonds_at_the_saddle": "C–H 1.62 Å", "log10_prefactor": 12.8}, {"step": "CHCHC* + C2* → CCHCHCC*", "times": "1/14", "rev-vdW-DF2": [0.15, 1.11, 0.4, 2.5, 4.0], "r²SCAN+rVV10": [0.25, 1.2, -0.5, 1.7, 3.3], "optB88-vdW": [0.23, 1.18, -0.3, 1.9, 3.5], "RPBE": [0.22, 1.22, -0.7, 1.6, 3.2], "bonds_at_the_saddle": "C–C 1.92 Å", "log10_prefactor": 12.3}, {"step": "CCHCHCC* → cyclo[CCCCHCH]*", "times": "1/14", "rev-vdW-DF2": [-0.82, 0.22, 10.2, 10.7, 11.0], "r²SCAN+rVV10": [-0.88, 0.27, 9.8, 10.3, 10.7], "optB88-vdW": [-0.79, 0.23, 10.2, 10.6, 11.0], "RPBE": [-0.9, 0.24, 10.1, 10.6, 10.9], "bonds_at_the_saddle": "C–C 2.30 Å", "log10_prefactor": 12.6}, {"step": "cyclo[CCCCHCH]* + H* → cyclo[CCCHCHCH]*", "times": "1/14", "rev-vdW-DF2": [-0.27, 1.11, 0.7, 2.8, 4.3], "r²SCAN+rVV10": [-0.25, 1.17, 0.1, 2.3, 3.8], "optB88-vdW": [-0.2, 1.18, 0.0, 2.2, 3.7], "RPBE": [-0.27, 1.17, 0.2, 2.3, 3.9], "bonds_at_the_saddle": "C–H 1.66 Å", "log10_prefactor": 12.6}, {"step": "cyclo[CCCHCHCH]* + H* → cyclo[CCHCHCHCH]*", "times": "1/14", "rev-vdW-DF2": [-0.13, 1.08, 1.9, 3.9, 5.3], "r²SCAN+rVV10": [-0.09, 1.16, 1.1, 3.2, 4.7], "optB88-vdW": [-0.15, 1.11, 1.6, 3.7, 5.1], "RPBE": [-0.4, 1.15, 1.1, 3.2, 4.7], "bonds_at_the_saddle": "C–H 1.82 Å", "log10_prefactor": 13.4}, {"step": "Sc(cyclo[CCHCHCHCH])CpCl* + H* → ScCp2Cl*", "times": "1/14", "rev-vdW-DF2": [0.56, 1.2, 0.9, 3.1, 4.6], "r²SCAN+rVV10": [0.61, 1.27, 0.1, 2.4, 4.1], "optB88-vdW": [0.59, 1.25, 0.3, 2.6, 4.3], "RPBE": [0.43, 1.16, 1.3, 3.4, 4.9], "bonds_at_the_saddle": "C–H 1.62 Å", "log10_prefactor": 13.6}, {"step": "ScCp2Cl* → ScCpCl* + (Cp)*", "times": "15/14", "note": "Its top is the highest of several saddles.", "rev-vdW-DF2": [-0.01, 0.37, 9.8, 10.4, 10.9], "r²SCAN+rVV10": [-0.04, 0.37, 9.7, 10.3, 10.8], "optB88-vdW": [-0.04, 0.32, 10.3, 10.8, 11.2], "RPBE": [-0.26, 0.25, 10.9, 11.4, 11.7], "bonds_at_the_saddle": "Sc–C 2.54 Å", "log10_prefactor": 13.6}, {"step": "ScCpCl* + cyclo[CCHCHCHCH]* → Sc(cyclo[CCHCHCHCH])CpCl*", "times": "1/14", "note": "Its top is the highest of several saddles.", "rev-vdW-DF2": [-0.98, 0.26, 9.8, 10.3, 10.6], "r²SCAN+rVV10": [-1.0, 0.41, 8.2, 8.9, 9.5], "optB88-vdW": [-0.93, 0.25, 9.9, 10.4, 10.7], "RPBE": [-0.63, 0.34, 9.0, 9.6, 10.1], "bonds_at_the_saddle": "Sc–C 3.30 Å", "log10_prefactor": 12.6}, {"step": "ScCpCl* → Sc(Cp)* + Cl*", "rev-vdW-DF2": [0.78, 0.86, 3.7, 5.4, 6.5], "r²SCAN+rVV10": [0.78, 0.85, 3.8, 5.4, 6.6], "optB88-vdW": [0.78, 0.85, 3.9, 5.5, 6.6], "RPBE": [0.68, 0.68, 6.1, 7.4, 8.2], "bonds_at_the_saddle": "Sc–Cl 3.87 Å", "log10_prefactor": 13.0}, {"step": "ScCp2* + Cl* → ScCp2Cl*", "rev-vdW-DF2": [0.1, 0.37, 8.3, 9.1, 9.6], "r²SCAN+rVV10": [0.07, 0.36, 8.4, 9.1, 9.7], "optB88-vdW": [0.07, 0.33, 8.7, 9.4, 9.9], "RPBE": [0.18, 0.38, 8.2, 9.0, 9.6], "bonds_at_the_saddle": "Sc–Cl 3.53 Å", "log10_prefactor": 12.3}, {"step": "Sc(Cp)* → Sc* + (Cp)*", "note": "Its top is the highest of several saddles.", "rev-vdW-DF2": [0.82, 1.19, -0.1, 2.2, 3.7], "r²SCAN+rVV10": [1.03, 1.42, -2.5, 0.2, 2.1], "optB88-vdW": [0.78, 1.14, 0.5, 2.6, 4.2], "RPBE": [0.86, 1.36, -1.9, 0.7, 2.5], "bonds_at_the_saddle": "Sc–C 3.26 Å", "log10_prefactor": 12.6}, {"step": "(Cp)* + H* → CpH*", "times": "29/14", "rev-vdW-DF2": [0.98, 1.2, 0.1, 2.3, 3.9], "r²SCAN+rVV10": [1.05, 1.3, -1.0, 1.4, 3.1], "optB88-vdW": [1.03, 1.28, -0.8, 1.6, 3.3], "RPBE": [1.17, 1.3, -1.0, 1.5, 3.2], "bonds_at_the_saddle": "C–H 1.38 Å", "log10_prefactor": 12.9}, {"step": "CpH* → CpH(g)", "times": "29/14", "rev-vdW-DF2": [1.43, 1.43, 1.7, 4.3, 6.1], "r²SCAN+rVV10": [1.5, 1.5, 0.9, 3.7, 5.6], "optB88-vdW": [1.49, 1.49, 1.0, 3.8, 5.7], "RPBE": [0.31, 0.31, 13.0, 13.1, 13.1], "log10_prefactor": 16.9}, {"step": "Sc* → Sc(s)", "reaction_energy_eV": {"rev-vdW-DF2": -1.38, "r²SCAN+rVV10": -1.45, "optB88-vdW": -1.35, "RPBE": -1.39}}, {"step": "Sc(s) + Si* → ScSi(s)", "reaction_energy_eV": {"rev-vdW-DF2": -1.31, "r²SCAN+rVV10": -1.31, "optB88-vdW": -1.24, "RPBE": -1.1}}]}]}, "competing_reactions": {"fastest_steps_of_each_reactant_and_ligand": {"ScCp2Cl*": [{"step": "ScCp2Cl* → ScCpCl* + (Cp)*", "values": "as above"}, {"step": "ScCp2Cl* → ScCp2* + Cl*", "values": "as above"}, {"step": "ScCp2Cl* → Sc(cyclo[CCHCHCHCH])CpCl* + H*", "rev-vdW-DF2": [-0.56, 0.63, 7.9, 8.8, 9.5], "r²SCAN+rVV10": [-0.61, 0.66, 7.6, 8.6, 9.3], "optB88-vdW": [-0.59, 0.66, 7.7, 8.6, 9.3], "RPBE": [-0.43, 0.74, 6.8, 7.9, 8.7], "bonds_at_the_saddle": "C–H 1.62 Å", "log10_prefactor": 14.4}, {"step": "ScCp2Cl* → ScCp2Cl(g)", "rev-vdW-DF2": [2.46, 2.46, -7.5, -3.0, 0.1], "r²SCAN+rVV10": [2.55, 2.55, -8.5, -3.8, -0.6], "optB88-vdW": [2.58, 2.58, -8.8, -4.0, -0.8], "RPBE": [0.65, 0.65, 11.7, 12.9, 13.1], "log10_prefactor": 18.6}], "SiH3CH3*": [{"step": "SiH3CH3* → SiH2CH3* + H*", "values": "as above"}, {"step": "SiH3CH3* → SiH3* + CH3*", "rev-vdW-DF2": [0.02, 0.59, 7.2, 8.3, 9.0], "r²SCAN+rVV10": [0.03, 0.64, 6.8, 7.9, 8.7], "optB88-vdW": [-0.04, 0.54, 7.8, 8.7, 9.4], "RPBE": [-0.01, 0.61, 7.1, 8.1, 8.9], "bonds_at_the_saddle": "C–Si 2.75 Å", "log10_prefactor": 13.5}, {"step": "SiH3CH3* → SiH3CH3(g)", "rev-vdW-DF2": [1.1, 1.1, 4.4, 6.4, 7.7], "r²SCAN+rVV10": [1.18, 1.18, 3.6, 5.7, 7.2], "optB88-vdW": [1.13, 1.13, 4.1, 6.1, 7.5], "RPBE": [0.48, 0.48, 11.0, 11.9, 12.4], "log10_prefactor": 16.0}], "(Cp)*": [{"step": "(Cp)* → cyclo[CCHCHCHCH]* + H*", "rev-vdW-DF2": [0.44, 1.57, -2.5, 0.2, 2.0], "r²SCAN+rVV10": [0.42, 1.66, -3.5, -0.7, 1.3], "optB88-vdW": [0.38, 1.62, -3.1, -0.3, 1.6], "RPBE": [0.47, 1.72, -4.1, -1.2, 0.8], "bonds_at_the_saddle": "C–H 1.59 Å", "log10_prefactor": 13.9}]}, "the_precursor_alone": {"about": "One dose and purge of the precursor on the clean face at 400 °C, in rev-vdW-DF2's simulation.", "gases_given_off_less_taken_up_per_nm2": {"H2(g)": 3.8, "ScCp2Cl(g)": -1.4}, "left_on_each_nm2": {"cyclo[CCCCHCH]*": 2.3, "ScCl3*": 0.47, "Sc(cyclo[CCHCHCHCH])*": 0.21, "C2*": 0.098, "CHCC*": 0.093, "Sc(cyclo[CCHCHCHCH])(Cp)*": 0.092}, "one_of_its_routes": "ScCp2Cl(g) → 2/3 Sc(cyclo[CCHCHCHCH])* + 1/3 ScCl3* + 4/3 cyclo[CCCCHCH]* + 7/3 H2(g)", "steps": [{"step": "ScCp2Cl(g) → ScCp2Cl*", "values": "as above"}, {"step": "ScCp2Cl* → Sc(cyclo[CCHCHCHCH])CpCl* + H*", "times": "4/3", "values": "as above"}, {"step": "Sc(cyclo[CCHCHCHCH])CpCl* → ScCpCl* + cyclo[CCHCHCHCH]*", "times": "4/3", "note": "Its top is the highest of several saddles.", "rev-vdW-DF2": [0.98, 1.24, 0.2, 2.5, 4.1], "r²SCAN+rVV10": [1.0, 1.41, -1.6, 1.0, 2.8], "optB88-vdW": [0.93, 1.18, 0.8, 3.0, 4.5], "RPBE": [0.63, 0.96, 3.2, 4.9, 6.2], "bonds_at_the_saddle": "Sc–C 3.30 Å", "log10_prefactor": 13.4}, {"step": "ScCpCl* → Sc(Cp)* + Cl*", "times": "2/3", "values": "as above"}, {"step": "ScCpCl* → ScCl* + (Cp)*", "times": "1/3", "rev-vdW-DF2": [1.01, 1.55, -2.9, 0.0, 2.1], "r²SCAN+rVV10": [1.08, 1.61, -3.5, -0.5, 1.6], "optB88-vdW": [0.98, 1.49, -2.2, 0.6, 2.6], "RPBE": [0.96, 1.52, -2.5, 0.3, 2.3], "bonds_at_the_saddle": "Sc–C 3.55 Å", "log10_prefactor": 13.7}, {"step": "ScCpCl* + (Cp)* → ScCp2Cl*", "times": "1/3", "note": "Its top is the highest of several saddles.", "rev-vdW-DF2": [0.01, 0.38, 8.7, 9.4, 9.8], "r²SCAN+rVV10": [0.04, 0.41, 8.3, 9.1, 9.6], "optB88-vdW": [0.04, 0.35, 9.0, 9.6, 10.1], "RPBE": [0.26, 0.52, 7.2, 8.2, 8.8], "bonds_at_the_saddle": "Sc–C 2.54 Å", "log10_prefactor": 12.7}, {"step": "Sc(Cp)* → Sc(cyclo[CCHCHCHCH])* + H*", "times": "2/3", "rev-vdW-DF2": [-0.16, 0.82, 5.8, 7.0, 7.9], "r²SCAN+rVV10": [-0.2, 0.93, 4.6, 6.1, 7.1], "optB88-vdW": [-0.19, 0.86, 5.4, 6.7, 7.6], "RPBE": [0.0, 0.94, 4.5, 6.0, 7.0], "bonds_at_the_saddle": "C–H 1.70 Å", "log10_prefactor": 14.2}, {"step": "cyclo[CCHCHCHCH]* → cyclo[CCCHCHCH]* + H*", "times": "4/3", "rev-vdW-DF2": [0.13, 1.21, 2.5, 4.4, 5.8], "r²SCAN+rVV10": [0.09, 1.25, 2.1, 4.1, 5.5], "optB88-vdW": [0.15, 1.26, 2.0, 4.0, 5.4], "RPBE": [0.4, 1.56, -1.2, 1.3, 3.1], "bonds_at_the_saddle": "C–H 1.82 Å", "log10_prefactor": 15.0}, {"step": "cyclo[CCCHCHCH]* → cyclo[CCCCHCH]* + H*", "times": "4/3", "rev-vdW-DF2": [0.27, 1.38, -0.9, 1.5, 3.1], "r²SCAN+rVV10": [0.25, 1.43, -1.4, 1.0, 2.8], "optB88-vdW": [0.2, 1.38, -0.9, 1.5, 3.1], "RPBE": [0.27, 1.43, -1.4, 1.0, 2.7], "bonds_at_the_saddle": "C–H 1.66 Å", "log10_prefactor": 13.6}, {"step": "ScCl* + Cl* → ScCl2*", "times": "1/3", "note": "Its lowest proposed path had no saddle. Any further barrier is the height of a pose on that path over the lowest one.", "rev-vdW-DF2": [-0.8, 0.13, 11.8, 12.1, 12.4], "r²SCAN+rVV10": [-0.85, 0.13, 11.8, 12.1, 12.3], "optB88-vdW": [-0.8, 0.13, 11.8, 12.1, 12.4], "RPBE": [-0.77, 0.16, 11.4, 11.8, 12.1], "log10_prefactor": 13.3}, {"step": "ScCl2* + Cl* → ScCl3*", "times": "1/3", "rev-vdW-DF2": [-0.64, 0.15, 10.7, 10.9, 11.1], "r²SCAN+rVV10": [-0.55, 0.2, 10.1, 10.5, 10.8], "optB88-vdW": [-0.62, 0.14, 10.8, 11.0, 11.2], "RPBE": [-0.51, 0.22, 9.9, 10.3, 10.6], "bonds_at_the_saddle": "Sc–Cl 3.71 Å", "log10_prefactor": 12.2}, {"step": "2 H* → H2*", "times": "7/3", "rev-vdW-DF2": [0.55, 1.13, 2.1, 4.2, 5.7], "r²SCAN+rVV10": [0.62, 1.21, 1.3, 3.5, 5.1], "optB88-vdW": [0.6, 1.19, 1.5, 3.7, 5.2], "RPBE": [0.55, 1.19, 1.5, 3.7, 5.2], "bonds_at_the_saddle": "H–H 1.36 Å", "log10_prefactor": 14.1}, {"step": "H2* → H2(g)", "times": "7/3", "rev-vdW-DF2": [0.22, 0.22, 11.9, 12.1, 12.3], "r²SCAN+rVV10": [0.24, 0.24, 11.7, 11.9, 12.1], "optB88-vdW": [0.22, 0.22, 11.8, 12.1, 12.2], "RPBE": [0.05, 0.05, 13.0, 13.1, 13.1], "log10_prefactor": 14.0}]}, "by_thermodynamics": {"about": "Each reactant's most favourable overall reaction by itself or with the film, whatever its rate, among the calculated solids and this network's gases, by rev-vdW-DF2's free energy at 300 °C.", "ScCp2Cl": {"reaction": "13/3 ScSi(s) + ScCp2Cl(g) → 1/3 ScCl3(s) + 5 ScH2(s) + 13/3 SiC(s) + 17/3 C(s)", "electronic energy, and free energy at 200, 300 and 400 °C with each gas at 1 bar, in eV": {"rev-vdW-DF2": [-5.73, -4.86, -4.49, -4.12], "r²SCAN+rVV10": [-6.31, -5.44, -5.07, -4.7], "optB88-vdW": [-6.46, -5.58, -5.22, -4.85], "RPBE": [-1.41, -0.53, -0.17, 0.2]}, "agreement": "The functionals agree on the sign at 300 °C, where they differ by up to 5.05 eV, or 135% of its mean size."}, "SiH3CH3": {"reaction": "SiH3CH3(g) → SiC(s) + 3 H2(g)", "electronic energy, and free energy at 200, 300 and 400 °C with each gas at 1 bar, in eV": {"rev-vdW-DF2": [-0.01, -1.2, -1.38, -1.57], "r²SCAN+rVV10": [0.08, -1.11, -1.29, -1.48], "optB88-vdW": [0.03, -1.17, -1.35, -1.53], "RPBE": [0.6, -0.59, -0.77, -0.96]}, "agreement": "The functionals agree on the sign at 300 °C, where they differ by up to 0.61 eV, or 51% of its mean size."}}, "decomposition_in_the_gas": {"method": "Single points in Gaussian bases in our DFT code, on PBE0-D3(BJ) structures, for the single steps that a search with the learned potential OrbMol-v2 found likeliest. Saddles have transition-state theory's rates, and bonds that break without one a ceiling, from rejoining at every collision. The rates are for 10 Pa of the vapour in 100 Pa of N2, and are forward ones alone, so less is lost where the products rejoin. Surfaces, chains and routes of several steps aren't counted, and can be far faster. Against 5 measured rates of silanes' and aluminium alkyls' eliminations at high pressure, the rates were off by a mean factor of 18.1 in ωB97M-V, 19.8 in PBE0-D3(BJ) and 86.0 in r²SCAN-D4. As free-energy barriers, in ωB97M-V, 8 differences between them of over 0.2 eV (0.68 on average) were 29% off, and 100% had the right sign. So ωB97M-V missed our pass mark (tenfold, with differences under 50% off and 85% right in sign). No transition metal's rate was checked, nor the slowing at low pressure. These rates aren't in the simulation.", "ScCp2Cl": {"fastest_at_400_°C": "ScCp2Cl → ScCpCl + Cp", "log10 of a ceiling on the calculated channels' forward rate per second at 200, 300 and 400 °C": {"ωB97M-V": [-24.9, -15.9, -10.5], "PBE0-D3(BJ)": [-24.1, -15.6, -10.2], "r²SCAN-D4": [-23.8, -15.5, -10.1], "ωB97M(2)": [-27.9, -18.3, -12.4], "CCSD(T)": [-27.6, -18.1, -12.3]}, "notes_on_the_results": {"doubts": ["The splitting of Sc2Cp4Cl2 isn't counted as decomposition. In ωB97M-V, under 0.1% of the formula units in 10 Pa are single ScCp2Cl at 100 °C, and 99.9% at 400 °C. The total lacks their reactions with each other, and the oligomers' own channels."]}}, "SiH3CH3": {"fastest_at_400_°C": "SiH3CH3 → SiHCH3 + H2", "doubts": ["This molecule is one of the check's. At 915 °C and high pressure, ωB97M-V's rate for single molecules is 1.8 times too slow."], "log10 of the calculated channels' forward rate per second at 200, 300 and 400 °C": {"ωB97M-V": [-14.1, -9.2, -5.7], "PBE0-D3(BJ)": [-12.9, -8.2, -4.9], "r²SCAN-D4": [-12.6, -7.9, -4.7], "ωB97M(2)": [-15.1, -10.0, -6.4], "CCSD(T)": [-14.6, -9.5, -6.0]}}}}, "simulated_growth": {"about": "Simulated every 25 °C. Growth is the metal's atoms a nm² in the last cycle, and counts from 0.15. It's unlimited, as in chemical vapour deposition, if it's over 30 or if a dose of the precursor by itself still deposits over a quarter as much after 200 to 1,900 s of it, on the shared steps, which lack any traps or routes that this cycle's add. That deposit may then still be changing, by tenfold or more. What one reactant deposits otherwise is named at about that share, and etching is a net loss of the metal. Such rates assume an endless supply of gas. Self-limited growth needn't be saturated, since the cycle may clear the residues that stop a reactant by itself. A window is where growth is self-limited, the metal's share of the deposit is within 9 at.% of the film's, the precursor doesn't go on depositing with its residues, and no foreign solid is named. One is named only if it's favoured at the end of every dose (in unlimited growth, of the precursor's), among the elements and the incomplete set of compounds, nearly all binary, that were calculated. The face also has to hold over one atom a nm² of each of its foreign elements, even if only in whole ligands, so a solid may be favoured within a window too. Of several, the one that gains most for each of its atoms is named, though another may be more stable. All four functionals put every checked deposition from a halide, a carbonyl or RuO4 too far uphill, by about half of its enthalpy's mean size, so a lack of growth, or etching, may be false even where they agree.", "doubt": "The precursor's carbon has no sink in the model's main runs, so any that stays shuts the face, and limits the growth by assumption. A lack of deposition by the precursor alone, or a window's upper end, is therefore no sign that it's stable. In the other limit, if its carbon can also become graphite with no barrier, which may be too easy, the precursor alone first goes on depositing at 400 °C in rev-vdW-DF2. Only bare C atoms and chains become graphite, so any other fragments can jam the face, and delay that by over 100 K.", "rev-vdW-DF2": {"outcomes": {"50 °C": "no growth of ScSi, with solid C favoured", "75 to 650 °C": "no growth of ScSi, with solid SiC favoured"}, "°C": [100, 150, 200, 250, 300, 350, 400], "Sc in a cycle": [0, 0, 0, 0, 0, 0, 0], "Si in a cycle": [0, 0, 0, 0, 0, 0, 0], "Sc from the precursor alone, with no sink for its carbon": [0, 0, 0, 0, 0, 0.021, 0], "Sc from the precursor alone, if its residues can form solids, and its carbon graphite, with no barrier": [0, 0, 0, 0, 0, 0.03, 0.17], "C left in broken ligands by its first dose": [9.2, 9.1, 9.5, 9.7, 9.7, 10, 14], "at_400_°C_where_the_cycles_give_no_growth": {"left_on_each_nm2": {"Si*": 18, "cyclo[CCCCHCH]*": 3.1, "C2*": 0.33, "CHCC*": 0.29}, "most_limiting_step": "CHC* + H* → C2H2*, in the dose and purge of SiH3CH3. Its barrier on the bare face is 0.78 eV. Made ten times faster both ways, it raises the growth a few cycles later from 2.5e-07 to 1.9e-06, the most of 24 tried that pile up no residue. Over the last 20 of 200 more cycles the mean growth is 3e-05 with that haste, and 3.5e-09 without."}}, "r²SCAN+rVV10": {"outcomes": {"50 to 650 °C": "no growth of ScSi, with solid SiC favoured"}, "°C": [100, 150, 200, 250, 300, 350, 400], "Sc in a cycle": [0, 0, 0, 0, 0, 0, 0], "Si in a cycle": [0, 0, 0, 0, 0, 0, 0], "Sc from the precursor alone, with no sink for its carbon": [0, 0, 0, 0, 0, 0, 0.012], "Sc from the precursor alone, if its residues can form solids, and its carbon graphite, with no barrier": [0, 0, 0, 0, 0, 0, 0.043], "C left in broken ligands by its first dose": [9.5, 9.1, 9.5, 9.7, 9.7, 10, 13], "at_400_°C_where_the_cycles_give_no_growth": {"left_on_each_nm2": {"Si*": 17, "cyclo[CCCCHCH]*": 3.2, "CHCC*": 0.27, "C2*": 0.11}, "most_limiting_step": "The face is still slowly filling with C, of which the doses remove less than they bring."}}, "optB88-vdW": {"outcomes": {"50 to 75 °C": "no growth of ScSi, with solid C favoured", "100 to 650 °C": "no growth of ScSi, with solid SiC favoured"}, "°C": [100, 150, 200, 250, 300, 350, 400], "Sc in a cycle": [0, 0, 0, 0, 0, 0, 0], "Si in a cycle": [0, 0, 0, 0, 0, 0, 0], "Sc from the precursor alone, with no sink for its carbon": [0, 0, 0, 0, 0, 0.012, 0], "Sc from the precursor alone, if its residues can form solids, and its carbon graphite, with no barrier": [0, 0, 0, 0, 0, 0.031, 0.11], "still_changing_in_the_last_cycle": "300 °C", "C left in broken ligands by its first dose": [9.4, 9.1, 9.5, 9.7, 9.8, 10, 14], "at_400_°C_where_the_cycles_give_no_growth": {"left_on_each_nm2": {"Si*": 17, "cyclo[CCCCHCH]*": 2.8, "C2*": 0.67, "CHCC*": 0.42}, "most_limiting_step": "CHC* + H* → C2H2*, in the dose and purge of SiH3CH3. Its barrier on the bare face is 0.82 eV. Made ten times faster both ways, it raises the growth a few cycles later from 1.1e-08 to 8.5e-07, the most of 32 tried that pile up no residue. Over the last 20 of 200 more cycles the mean growth is 6.9e-05 with that haste, and 1.2e-09 without."}}, "RPBE": {"outcomes": {"50 to 75 °C": "no growth of ScSi, with solid C favoured", "100 to 650 °C": "no growth of ScSi, with solid SiC favoured"}, "°C": [100, 150, 200, 250, 300, 350, 400], "Sc in a cycle": [0, 0, 0, 0, 0, 0, 0], "Si in a cycle": [0, 0, 0, 0, 0, 0, 0], "Sc from the precursor alone, with no sink for its carbon": [0, 0, 0, 0, 0.0061, 0, 0], "Sc from the precursor alone, if its residues can form solids, and its carbon graphite, with no barrier": [0, 0, 0, 0, 0.011, 0.02, 0.017], "C left in broken ligands by its first dose": [2.7, 0.76, 2.5, 2.6, 2.3, 2.1, 1.8], "at_400_°C_where_the_cycles_give_no_growth": {"left_on_each_nm2": {"Si*": 16, "C2*": 1.9, "Cl*": 0.23}, "most_limiting_step": "None was found within a few cycles, but making CHC* + H* → C2H2* ten times faster both ways helps later. Over the last 20 of 200 more cycles the mean growth is 0.00046 with that haste, and 0.00018 without. No other step was followed so long."}}, "rev-vdW-DF2, if every adsorbate crowds every other": {"50 to 150 °C": "no growth of ScSi, with solid SiC favoured", "175 to 650 °C": "no growth of ScSi"}, "rev-vdW-DF2, if a metal atom can join or leave the film with one halogen, as at a kink": {"50 °C": "no growth of ScSi, with solid C favoured", "75 to 650 °C": "no growth of ScSi, with solid SiC favoured"}}, "one_simulated_cycle": {"about": "Cycle 100 of rev-vdW-DF2's simulation at 400 °C, on each nm². Only the largest amounts are given.", "doses": [{"dose": "ScCp2Cl", "gases_given_off_less_taken_up": {}, "left_after_its_purge": {"Si*": 18, "cyclo[CCCCHCH]*": 3.1, "C2*": 0.33, "CHCC*": 0.29}, "change_in_solids": {}}, {"dose": "SiH3CH3", "gases_given_off_less_taken_up": {}, "left_after_its_purge": {"Si*": 18, "cyclo[CCCCHCH]*": 3.1, "C2*": 0.33, "CHCC*": 0.29}, "change_in_solids": {}}]}, "simulated_window_up_to_400_°C": {"rev-vdW-DF2": "none", "r²SCAN+rVV10": "none", "optB88-vdW": "none", "RPBE": "none", "agreement": "No functional has one.", "rev-vdW-DF2, if every adsorbate crowds every other": "none", "rev-vdW-DF2, if the steps whose tops weren't found have no barrier": "none", "rev-vdW-DF2, if a metal atom can join or leave the film with one halogen, as at a kink": "none"}}